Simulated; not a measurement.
{"property": "adsorption energy", "adsorbate": "SnCl4", "adsorbate_name": "tin tetrachloride", "adsorbate_formula": "Cl4Sn", "surface": "Ir(111), with a quarter layer of O in fcc hollows (2×2)", "series": ["Adsorption of the compounds MCl4 on Ir(111), with a quarter layer of O in fcc hollows (2×2), changing the central atom M"], "definition": "The energy of the slab with one adsorbate, less those of the relaxed clean slab and the free adsorbate, so that a negative one means binding. It has no zero-point, thermal or spin–orbit term.", "method": "Plane-wave PAW DFT, with a dipole correction and Gaussian smearing of 0.2 eV, extrapolated to none. r²SCAN+rVV10 relaxed the slabs at a cutoff of 570 eV with a shifted 2×2 mesh, and their energies are single points with a shifted 3×3 mesh. rev-vdW-DF2 and vdW-DF2 each relaxed the lowest structure and its references again, with no search of its own (so a looser form may be lower in it) and with the slab scaled to its own lattice, at 510 eV (570 for vdW-DF2). The free adsorbate is in a box, at Γ with 0.01 eV of smearing. The DFT code's cutoffs are the middle of a smooth edge, and its single points have its search for lower electronic states. The slab's runs have no spin.", "slab": "The slab was cut from the bulk crystal, with 4 atomic layers. The lowest 2 are held at the bulk's places. Its cell has 64 Ir and 4 O, and one adsorbate on one side, which is 0.98 per nm².", "search": "The learned potential PET-MAD with D3 and another learned potential proposed poses from 208 starts and 48 further moves. DFT took a few steps in 7 trials, and went on to relax 3. The search was for the whole molecule, and didn't look for its reactions, whose products may lie much lower. Starts were put in contact, so a barrier may lie between the gas and a structure here.", "known_errors": "This sort of face wasn't checked against measurements. On others r²SCAN+rVV10 mostly bound small adsorbates too strongly, with mean errors of 23% for atoms, radicals and CO on bare metals, 31% for other molecules there and 41% on bare conducting compounds. Against the RPA on its own structures, on Cu, Ru, Mo and TiN, r²SCAN+rVV10 bound molecules more strongly by 0.42 eV on average (44%, in 38 cases), and atoms and radicals by 0.45 eV (12%, in 17). rev-vdW-DF2 did so by 21% and 13%. In 70 random cases, two searches that were at least as thorough as this one differed by over 0.05 eV in five (by up to 1.2 eV, or about 50%), and in a sixth only one of them found a minimum with the molecule whole. So a lower structure is missed in a few per cent or more. In 25 cases, 1.3 to 2 times the area moved the energy by 0.02 eV on average (1%), and 0.19 at most. On ten metallic faces two more held layers moved CO's and O's energies by 0.06 eV on average (2%), and by 0.13 at most. ", "adsorption_energy_eV": {"r²SCAN+rVV10": -2.58, "rev-vdW-DF2": -2.25, "vdW-DF2": -1.66}, "agreement": "The 3 functionals agree on the sign. They span 0.92 eV, or 36% of r²SCAN+rVV10's value.", "lower_product_from_another_start": {"about": "So in r²SCAN+rVV10 the whole adsorbate is at best metastable. The barrier to this wasn't calculated and may be high, and other products may lie lower.", "binding": "It is split into ClSn (bonded to the surface's Ir) and 3 × Cl (bonded to the surface's Ir). Within the adsorbate 3 Sn–Cl bonds opened.", "energy_from_the_same_zero_eV": {"r²SCAN+rVV10": -2.87, "rev-vdW-DF2": -2.61, "vdW-DF2": null}, "why_null": {"vdW-DF2": "It didn't keep this form in that functional. It is split into Sn (bonded to the surface's O) and 4 × Cl (bonded to the surface's Ir). Within the adsorbate 4 Sn–Cl bonds opened."}}, "log10_of_the_desorption_rate_per_s": {"about": "Only an estimate, which takes the binding energy for the barrier. Its prefactor of 1e16 per second is assumed, and could be off by two or three powers of ten. Each 0.1 eV of error in the energy is about another, and r²SCAN+rVV10 mostly binds too strongly, so the true rate is probably higher, and may lie outside the range. A reaction may come first.", "150 °C": {"r²SCAN+rVV10": -15, "range_over_the_functionals": [-15, -4]}, "300 °C": {"r²SCAN+rVV10": -7, "range_over_the_functionals": [-7, 1]}}, "in_r²SCAN+rVV10": {"geometry": {"about": "A bond here is a distance within 0.4 Å of the sum of two covalent radii, or 0.3 Å with H.", "binding": "Its Sn is bonded to 1 Ir of the surface; 2 of its Cl are each bonded to 1 Ir of the surface.", "bonds_to_the_surface": {"adsorbate Sn (which had bonds to 4 Cl) to surface Ir (which had 1 O among its neighbours)": {"ang": [2.6], "bond_index_ICOBI": [0.47]}, "adsorbate Cl (which had bonds to 1 Sn) to surface Ir": {"ang": [2.38, 2.38], "bond_index_ICOBI": [0.4, 0.4]}}, "height_of_its_lowest_Cl_over_the_outermost_O_ang": 1.2, "its_most_changed_bonds_free_and_adsorbed_ang": {"Sn–Cl": [[2.295, 2.707], [2.295, 2.706], [2.295, 2.334], [2.295, 2.316]]}, "largest_move_in_the_slab_but_for_H_ang": {"O": 0.11}, "shortest_distance_to_its_periodic_images_ang": 5.54}, "parts_of_the_energy_eV": {"straining_the_slab": 0.22, "straining_the_adsorbate": 2.48, "between_its_periodic_images_without_the_slab": 0.0, "joining_the_two_in_those_shapes": -5.28}, "rVV10's_term_within_the_whole_eV": -0.81, "bader_charges_e": {"net_on_the_adsorbate's_atoms": -0.21, "at_its_closest_bonds_before_and_after": {"adsorbate Sn (which had bonds to 4 Cl)": [2.08, 1.75], "surface Ir (which had 1 O among its neighbours)": [0.23, 0.04], "adsorbate Cl (which had bonds to 1 Sn)": [-0.52, -0.46], "surface Ir": [-0.06, 0.11]}}, "dipole_of_the_free_adsorbate_debye": 0.0, "work_function_clean_and_covered_eV": [5.76, 6.29], "d_band_centre_of_the_clean_site_from_the_fermi_level_eV": {"Ir": -2.51}, "vibrations": {"about": "Harmonic and unscaled. The slab is fixed but for atoms bonded to the adsorbate (unless 6.5 or more times as heavy as their partner), so some modes are partly the slab's. The zero-point change is with all of it fixed. The adsorbed list has only modes with over 12% of their kinetic energy on the adsorbate. Modes against the surface are rough, and those under 100 cm⁻¹ aren't listed.", "free_per_cm": [398, 396, 396, 359, 123, 122, 122], "adsorbed_per_cm": [371, 354, 275, 274, 190, 177, 171, 169, 165, 148, 129, 121, 118, 116, 108, 103], "change_of_zero_point_energy_on_adsorption_eV": 0.02}, "other_relaxed_structures": [{"binding": "Its Sn is bonded to 1 Ir of the surface; 2 of its Cl are each bonded to 1 Ir of the surface. Within the slab 1 Ir–O bond opened and 1 Ir–O bond formed.", "closest_bonds": ["adsorbate Sn (which had bonds to 4 Cl) to surface Ir (which had 1 O among its neighbours), 2.58 Å", "adsorbate Cl (which had bonds to 1 Sn) to surface Ir, 2.37 Å"], "energy_from_the_same_zero_eV": -2.53}], "structure": {"about": "In Å, from the slab's nearest atom, with z along the outward normal.", "cell_ang": [[10.844, 0.0, 0.0], [-5.422, 9.391, 0.0], [0.0, 0.0, 29.0]], "adsorbate": ["Sn -1.86 -2.05 2.60", "Cl -2.76 -4.59 2.38", "Cl -3.73 -0.97 3.50", "Cl -0.64 -2.75 4.44", "Cl -0.10 0.00 2.38"], "nearest_atoms_of_the_slab": ["Ir 0.00 0.00 0.00", "Ir -2.71 -4.68 0.00", "Ir -1.45 -2.28 0.04", "O 0.09 -3.18 1.13", "O -5.44 -3.14 1.20", "O -2.71 1.59 1.20", "O 2.71 1.57 1.18", "Ir -4.07 -2.29 -0.04", "Ir -2.76 -0.02 -0.04", "Ir -5.43 -4.76 -0.02", "Ir -1.30 2.40 -0.02", "Ir -4.13 -7.00 -0.03", "Ir 1.47 -2.31 -0.03", "Ir 0.03 -4.80 -0.03", "Ir 2.73 -0.06 -0.02", "Ir -1.29 -7.01 -0.02"]}}, "as_the_other_functionals_relaxed_it": {"rev-vdW-DF2": {"lattice_longer_by_percent": 0.6, "bond_from_its_Sn_to_Ir_ang": 2.64}, "vdW-DF2": {"lattice_longer_by_percent": 4.0, "bond_from_its_Sn_to_Ir_ang": 2.75}}, "orbital_levels_from_the_vacuum_eV": {"about": "An empty level within 1.2 eV of the vacuum is left out.", "r²SCAN+rVV10": {"free_adsorbate": {"highest_filled": -8.68, "lowest_empty": -3.93}}}, "runs_below": "They are those on the slab with its adsorbate, and any that ran out of memory. The references' had like inputs, and are left out with their warnings. The first steps were stopped after six on purpose, which the DFT code can call a failure.", "run_times": ["relaxations with a learned potential, and not DFT (73 atoms): 6 s on one shared H100.", "search for poses with the learned potential PET-MAD-S 1.6.0 and D3 (73 atoms): 799 s on 16 vCPUs (Intel Xeon).", "r²SCAN+rVV10 first steps from several poses in the DFT code, 2 runs (73 atoms): 737 to 2,150 s each on 8 vCPUs (AMD EPYC, Intel Xeon).", "r²SCAN+rVV10 forces at displaced structures, for vibrations, in the DFT code (73 atoms): 9,377 s on 8 vCPUs (Intel Xeon).", "r²SCAN+rVV10 single point, 3 runs (73 atoms): 388 to 2,912 s each on 8 vCPUs (AMD EPYC, Intel Xeon).", "rev-vdW-DF2 relaxation, 2 runs (73 atoms): 479 to 566 s each on 8 vCPUs (Intel Xeon).", "rev-vdW-DF2 single point, 2 runs (73 atoms): 96 to 234 s each on 8 vCPUs (AMD EPYC, Intel Xeon).", "vdW-DF2 relaxation, 2 runs (73 atoms): 279 to 1,463 s each on 8 vCPUs (Intel Xeon).", "vdW-DF2 single point, 2 runs (73 atoms): 68 to 202 s each on 16 vCPUs (AMD EPYC, Intel Xeon)."]}